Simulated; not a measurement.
{"formula": "YCr6Si6", "space_group": "Amm2", "property": "altermagnetism and spin splitting", "method": {"name": "r²SCAN", "program": "dft", "known_error": "Its classing of a given order agreed with a second analysis for all 137 antiferromagnets in our tests, so it is as sure as the calculated order and structure."}, "notes": ["The remaining notes are on the crystal's structure and ground state.", "r²SCAN puts the magnetic metals Cr, Fe and Co too low in energy beside many of their compounds, so one that has been made can seem unstable, most of all where that element is among its competing phases.", "A non-collinear magnetic order, of which none was calculated, may be lower.", "r²SCAN can give a metal moments that are too large, or that the real one lacks, and can choose the wrong order."], "structure": {"cell": {"a": 8.068, "b": 8.966, "c": 5.074}, "sites": [["Y", "2a", 0, 0, 0], ["Cr", "4c", 0.2501, 0, 0.4801], ["Cr", "8f", 0.2527, 0.2438, 0.2583], ["Si", "4c", 0.352, 0, 0.9746], ["Si", "4d", 0, 0.1649, 0.5076], ["Si", "4e", 0.5, 0.1587, 0.517]], "relaxed_in": "r²SCAN", "starting_structure": "a guess, made by putting other elements into a known structure and scaling its cell"}, "values": {"is_altermagnet": false, "largest_spin_moment_within_a_sphere_μB": 2.11}, "ground_state": {"method": "r²SCAN", "program": "dft", "energy_above_hull_meV_per_atom": 110, "magnetic_order": "antiferromagnetic"}, "notes_on_the_results": {"notes": ["In the calculated order, spins are opposed in all of the Cr1–Cr2 pairs at 2.46 Å and in all of the Cr2–Cr2 pairs at 2.54 Å. An element's sites are numbered as they come in the structure. The real crystal's pattern can be another.", "It isn't an altermagnet, since a translation takes one spin's atoms to the other's, which makes the two spins' bands the same at every k-point. None of the orders that were searched is one.", "The remaining notes are on the crystal's structure and ground state.", "The crystal's relaxation began in space group P6/mmm with 13 atoms in the primitive cell, and didn't keep that symmetry."]}}